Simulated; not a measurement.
{"series": "Hf0.5Zr0.5O2 with 2 Er on cation sites and 1 anion vacancy, in a cell of 32 formula units, as a (001) film", "what_changes": "the strain", "about": "These values are gathered from the members' own records, and the series may have further members that aren't given here. A pair of members is compared in the methods that have both. The methods disagree on it if two put it in opposite orders, each by more than any stated margin, and it's otherwise too close to tell if one is within that margin. Signs are counted likewise. A percentage is null where the mean size is within the margin. Agreement between methods doesn't show that they're right.", "quantities": [{"quantity": "the monoclinic (P2₁/c) phase's energy over that of the polar phase in the film's named orientation, in meV per formula unit", "methods_and_checks": ["DFT, from structures that the learned potential PET-MAD proposed. Each semilocal functional has its own relaxations, and any other method is a single point on those of r²SCAN+rVV10. A film is a bulk cell, strained from its own composition's stress-free polar phase. This phase takes its lowest orientation on that plane in r²SCAN+rVV10, while the polar one that it's set against isn't turned. The other methods mostly keep that orientation, which needn't be their lowest. The nearest checks against measurements follow, for r²SCAN+rVV10. The tetragonal phase's energy over the monoclinic's at 0 K, against the heats of that change in hot HfO2 and ZrO2: 28% too high on 2 values (mark 30%); the change is 98% off. This missed our marks. Whether the dopants with which one lab found a high remanent polarisation (Y, La, Sr, Ba, Nd, Sm and Er) favour polar over monoclinic HfO2, at 6.25%, more than those with a low one (Al, Ga, In, Mg, Co and Ni): 42 of 42 pairs go the right way. This met our marks. The order within either group wasn't tested. Which way HfO2's phases move with more Y, Sr, Ba, Mg or Ce, against experiment: 5 of 6 go the right way. This met our marks. The wrong one is Mg's."], "members": [{"member": "-2%", "r²SCAN+rVV10": -14.5, "r²SCAN": -30.9, "PBEsol": -30.5, "LDA": -16.8, "HSE06": -38.0}, {"member": "0%", "r²SCAN+rVV10": -21.7, "r²SCAN": -36.6, "PBEsol": -38.6, "LDA": -26.5, "HSE06": -45.2}, {"member": "2%", "r²SCAN+rVV10": -62.0, "r²SCAN": -79.0, "PBEsol": -78.4, "LDA": -66.7, "HSE06": -88.6}], "agreement": {"margin": 2.0, "all methods": {"on_each_member's_sign": {"agree": 3, "disagree": 0}, "on_each_pair's_order": {"agree": 3, "disagree": 0}}, "r²SCAN against r²SCAN+rVV10": {"on_each_member's_sign": {"agree": 3, "disagree": 0}, "on_each_pair's_order": {"agree": 3, "disagree": 0}, "mean_difference": -16.1, "mean_absolute_difference_as_percent_of_the_mean_size": 49.2, "mean_absolute_difference_in_changes_between_members_as_percent_of_their_mean_size": 4.4}, "PBEsol against r²SCAN+rVV10": {"on_each_member's_sign": {"agree": 3, "disagree": 0}, "on_each_pair's_order": {"agree": 3, "disagree": 0}, "mean_difference": -16.4, "mean_absolute_difference_as_percent_of_the_mean_size": 50.2, "mean_absolute_difference_in_changes_between_members_as_percent_of_their_mean_size": 1.9}, "LDA against r²SCAN+rVV10": {"on_each_member's_sign": {"agree": 3, "disagree": 0}, "on_each_pair's_order": {"agree": 3, "disagree": 0}, "mean_difference": -3.93, "mean_absolute_difference_as_percent_of_the_mean_size": 12.0, "mean_absolute_difference_in_changes_between_members_as_percent_of_their_mean_size": 5.3}, "HSE06 against r²SCAN+rVV10": {"on_each_member's_sign": {"agree": 3, "disagree": 0}, "on_each_pair's_order": {"agree": 3, "disagree": 0}, "mean_difference": -24.5, "mean_absolute_difference_as_percent_of_the_mean_size": 74.9, "mean_absolute_difference_in_changes_between_members_as_percent_of_their_mean_size": 6.5}}}, {"quantity": "the tetragonal (P4₂/nmc) phase's energy over that of the polar phase in the film's named orientation, in meV per formula unit", "methods_and_checks": ["DFT, from structures that the learned potential PET-MAD proposed. Each semilocal functional has its own relaxations, and any other method is a single point on those of r²SCAN+rVV10. A film is a bulk cell, strained from its own composition's stress-free polar phase. This phase takes its lowest orientation on that plane in r²SCAN+rVV10, while the polar one that it's set against isn't turned. The other methods mostly keep that orientation, which needn't be their lowest. The nearest checks against measurements follow, for r²SCAN+rVV10. The tetragonal phase's energy over the monoclinic's at 0 K, against the heats of that change in hot HfO2 and ZrO2: 28% too high on 2 values (mark 30%); the change is 98% off. This missed our marks. Whether the dopants with which one lab found a high remanent polarisation (Y, La, Sr, Ba, Nd, Sm and Er) favour polar over monoclinic HfO2, at 6.25%, more than those with a low one (Al, Ga, In, Mg, Co and Ni): 42 of 42 pairs go the right way. This met our marks. The order within either group wasn't tested. Which way HfO2's phases move with more Y, Sr, Ba, Mg or Ce, against experiment: 5 of 6 go the right way. This met our marks. The wrong one is Mg's."], "members": [{"member": "-2%", "r²SCAN+rVV10": 10.1, "r²SCAN": 17.1, "PBEsol": 8.5, "LDA": -10.1, "HSE06": 10.9}, {"member": "0%", "note": "Its own record lists a doubt. The cell that is listed as tetragonal is so only on average. It has distorted with the cell's own period, and only 53% of the Hf and Zr that could have eight bonds keep them. An undistorted tetragonal phase would lie higher.", "r²SCAN+rVV10": 28.8, "r²SCAN": 30.2, "PBEsol": 27.6, "LDA": 20.4, "HSE06": 28.8}, {"member": "2%", "note": "Its own record lists a doubt. The cell that is listed as tetragonal is so only on average. It has distorted with the cell's own period, and only 0% of the Hf and Zr that could have eight bonds keep them. An undistorted tetragonal phase would lie higher. In PBEsol, the tetragonal phase distorted past our own limits for counting it as that phase. In LDA, the tetragonal phase distorted past our own limits for counting it as that phase.", "r²SCAN+rVV10": -14.7, "r²SCAN": -32.1, "HSE06": -40.9}], "agreement": {"margin": 2.0, "all methods": {"on_each_member's_sign": {"agree": 2, "disagree": 1}, "on_each_pair's_order": {"agree": 3, "disagree": 0}}, "r²SCAN against r²SCAN+rVV10": {"on_each_member's_sign": {"agree": 3, "disagree": 0}, "on_each_pair's_order": {"agree": 3, "disagree": 0}, "mean_difference": -3.0, "mean_absolute_difference_as_percent_of_the_mean_size": 48.1, "mean_absolute_difference_in_changes_between_members_as_percent_of_their_mean_size": 56.1}, "HSE06 against r²SCAN+rVV10": {"on_each_member's_sign": {"agree": 3, "disagree": 0}, "on_each_pair's_order": {"agree": 3, "disagree": 0}, "mean_difference": -8.47, "mean_absolute_difference_as_percent_of_the_mean_size": 50.4, "mean_absolute_difference_in_changes_between_members_as_percent_of_their_mean_size": 62.1}, "PBEsol against r²SCAN+rVV10": {"on_each_member's_sign": {"agree": 2, "disagree": 0}, "on_each_pair's_order": {"agree": 1, "disagree": 0}, "mean_difference": -1.4, "mean_absolute_difference_as_percent_of_the_mean_size": 7.2, "mean_absolute_difference_in_changes_between_members_as_percent_of_their_mean_size": 2.1}, "LDA against r²SCAN+rVV10": {"on_each_member's_sign": {"agree": 1, "disagree": 1}, "on_each_pair's_order": {"agree": 1, "disagree": 0}, "mean_difference": -14.3, "mean_absolute_difference_as_percent_of_the_mean_size": 73.5, "mean_absolute_difference_in_changes_between_members_as_percent_of_their_mean_size": 63.1}}}, {"quantity": "the best-oriented polar phase's energy over that of the polar phase in the film's named orientation, in meV per formula unit", "methods_and_checks": ["DFT, from structures that the learned potential PET-MAD proposed. Each semilocal functional has its own relaxations, and any other method is a single point on those of r²SCAN+rVV10. A film is a bulk cell, strained from its own composition's stress-free polar phase. This phase takes its lowest orientation on that plane in r²SCAN+rVV10, while the polar one that it's set against isn't turned. The other methods mostly keep that orientation, which needn't be their lowest. The nearest checks against measurements follow, for r²SCAN+rVV10. The tetragonal phase's energy over the monoclinic's at 0 K, against the heats of that change in hot HfO2 and ZrO2: 28% too high on 2 values (mark 30%); the change is 98% off. This missed our marks. Whether the dopants with which one lab found a high remanent polarisation (Y, La, Sr, Ba, Nd, Sm and Er) favour polar over monoclinic HfO2, at 6.25%, more than those with a low one (Al, Ga, In, Mg, Co and Ni): 42 of 42 pairs go the right way. This met our marks. The order within either group wasn't tested. Which way HfO2's phases move with more Y, Sr, Ba, Mg or Ce, against experiment: 5 of 6 go the right way. This met our marks. The wrong one is Mg's."], "members": [{"member": "-2%", "r²SCAN+rVV10": -24.7, "r²SCAN": -23.4, "PBEsol": -23.5, "LDA": -25.1, "HSE06": -28.3}, {"member": "0%", "r²SCAN+rVV10": 0.0, "r²SCAN": 0.0, "PBEsol": 0.0, "LDA": 0.0, "HSE06": 0.0}, {"member": "2%", "r²SCAN+rVV10": -14.7, "r²SCAN": -14.5, "PBEsol": -13.6, "LDA": -13.4, "HSE06": -13.4}], "agreement": {"margin": 2.0, "all methods": {"on_each_member's_sign": {"agree": 2, "disagree": 0, "too_close_to_tell": 1}, "on_each_pair's_order": {"agree": 3, "disagree": 0}}, "r²SCAN against r²SCAN+rVV10": {"on_each_member's_sign": {"agree": 2, "disagree": 0, "too_close_to_tell": 1}, "on_each_pair's_order": {"agree": 3, "disagree": 0}, "mean_difference": 0.5, "mean_absolute_difference_as_percent_of_the_mean_size": 3.8, "mean_absolute_difference_in_changes_between_members_as_percent_of_their_mean_size": 5.3}, "PBEsol against r²SCAN+rVV10": {"on_each_member's_sign": {"agree": 2, "disagree": 0, "too_close_to_tell": 1}, "on_each_pair's_order": {"agree": 3, "disagree": 0}, "mean_difference": 0.767, "mean_absolute_difference_as_percent_of_the_mean_size": 5.8, "mean_absolute_difference_in_changes_between_members_as_percent_of_their_mean_size": 4.9}, "LDA against r²SCAN+rVV10": {"on_each_member's_sign": {"agree": 2, "disagree": 0, "too_close_to_tell": 1}, "on_each_pair's_order": {"agree": 3, "disagree": 0}, "mean_difference": 0.3, "mean_absolute_difference_as_percent_of_the_mean_size": 4.3, "mean_absolute_difference_in_changes_between_members_as_percent_of_their_mean_size": 6.9}, "HSE06 against r²SCAN+rVV10": {"on_each_member's_sign": {"agree": 2, "disagree": 0, "too_close_to_tell": 1}, "on_each_pair's_order": {"agree": 3, "disagree": 0}, "mean_difference": -0.767, "mean_absolute_difference_as_percent_of_the_mean_size": 12.4, "mean_absolute_difference_in_changes_between_members_as_percent_of_their_mean_size": 19.8}}}, {"quantity": "the polar phase's gap, in eV", "methods_and_checks": ["DFT, from structures that the learned potential PET-MAD proposed. Each semilocal functional has its own relaxations, and any other method is a single point on those of r²SCAN+rVV10. A film is a bulk cell, strained from its own composition's stress-free polar phase. The gap counts a defect's level. The nearest checks against measurements follow. The HSE06 gap, against a film of Hf0.5Zr0.5O2: 6% too high on 1 value (mark 10%). This met our marks."], "members": [{"member": "-2%", "r²SCAN+rVV10": 3.78, "r²SCAN": 3.87, "PBEsol": 3.38, "LDA": 3.35, "HSE06": 4.9}, {"member": "0%", "r²SCAN+rVV10": 3.78, "r²SCAN": 3.86, "PBEsol": 3.39, "LDA": 3.35, "HSE06": 4.9}, {"member": "2%", "r²SCAN+rVV10": 3.76, "r²SCAN": 3.85, "PBEsol": 3.38, "LDA": 3.34, "HSE06": 4.88}], "agreement": {"margin": 0.03, "all methods": {"on_each_member's_sign": {"agree": 3, "disagree": 0}, "on_each_pair's_order": {"agree": 0, "disagree": 0, "too_close_to_tell": 3}}, "r²SCAN against r²SCAN+rVV10": {"on_each_member's_sign": {"agree": 3, "disagree": 0}, "on_each_pair's_order": {"agree": 0, "disagree": 0, "too_close_to_tell": 3}, "mean_difference": 0.0867, "mean_absolute_difference_as_percent_of_the_mean_size": 2.3, "mean_absolute_difference_in_changes_between_members_as_percent_of_their_mean_size": null}, "PBEsol against r²SCAN+rVV10": {"on_each_member's_sign": {"agree": 3, "disagree": 0}, "on_each_pair's_order": {"agree": 0, "disagree": 0, "too_close_to_tell": 3}, "mean_difference": -0.39, "mean_absolute_difference_as_percent_of_the_mean_size": 10.3, "mean_absolute_difference_in_changes_between_members_as_percent_of_their_mean_size": null}, "LDA against r²SCAN+rVV10": {"on_each_member's_sign": {"agree": 3, "disagree": 0}, "on_each_pair's_order": {"agree": 0, "disagree": 0, "too_close_to_tell": 3}, "mean_difference": -0.427, "mean_absolute_difference_as_percent_of_the_mean_size": 11.3, "mean_absolute_difference_in_changes_between_members_as_percent_of_their_mean_size": null}, "HSE06 against r²SCAN+rVV10": {"on_each_member's_sign": {"agree": 3, "disagree": 0}, "on_each_pair's_order": {"agree": 0, "disagree": 0, "too_close_to_tell": 3}, "mean_difference": 1.12, "mean_absolute_difference_as_percent_of_the_mean_size": 29.7, "mean_absolute_difference_in_changes_between_members_as_percent_of_their_mean_size": null}}}, {"quantity": "the barrier to uniform reversal by the tetragonal structure, in meV per formula unit", "methods_and_checks": ["DFT, from structures that the learned potential PET-MAD proposed. Each semilocal functional has its own relaxations, and any other method is a single point on those of r²SCAN+rVV10. A film is a bulk cell, strained from its own composition's stress-free polar phase. A barrier is its top over the starting state, so it leaves out the larger climb from any lower structure on the way. Barriers have no measured values. The nearest checks against measurements follow, for r²SCAN+rVV10. The steepest slope of a uniform reversal's energy against its polarisation, on the route where it's least, against the coercive fields along c of (111) HfO2 films with Ce, Y or Zr: 7.7 times as large on 5 values (mark 50%). This missed our marks. Films switch by nuclei and moving walls."], "members": [{"member": "-2%", "r²SCAN+rVV10": 44.7, "r²SCAN": 45.2, "PBEsol": 41.2, "LDA": 35.7, "HSE06": 41.7}, {"member": "0%", "r²SCAN+rVV10": 47.3, "r²SCAN": 50.0, "PBEsol": 45.6, "LDA": 40.7, "HSE06": 45.8}, {"member": "2%", "note": "Its own record lists a doubt. In r²SCAN+rVV10 the band by the tetragonal structure passes through a structure 54 meV per formula unit below both polar states. The barrier that is given counts from the start, and the climb out of that structure is larger. In r²SCAN the band by the tetragonal structure falls into another phase, and has its top between two forms of that, so its top (38.2 meV per formula unit) isn't counted as this route's barrier. In PBEsol the band by the tetragonal structure falls into another phase, and has its top between two forms of that, so its top (39.6 meV per formula unit) isn't counted as this route's barrier.", "r²SCAN+rVV10": 44.5, "LDA": 45.7, "HSE06": 39.6}], "agreement": {"margin": 2.0, "all methods": {"on_each_member's_sign": {"agree": 3, "disagree": 0}, "on_each_pair's_order": {"agree": 1, "disagree": 2}}, "LDA against r²SCAN+rVV10": {"on_each_member's_sign": {"agree": 3, "disagree": 0}, "on_each_pair's_order": {"agree": 1, "disagree": 1, "too_close_to_tell": 1}, "mean_difference": -4.8, "mean_absolute_difference_in_changes_between_members_as_percent_of_their_mean_size": null}, "HSE06 against r²SCAN+rVV10": {"on_each_member's_sign": {"agree": 3, "disagree": 0}, "on_each_pair's_order": {"agree": 2, "disagree": 0, "too_close_to_tell": 1}, "mean_difference": -3.13, "mean_absolute_difference_as_percent_of_the_mean_size": 6.9, "mean_absolute_difference_in_changes_between_members_as_percent_of_their_mean_size": null}, "r²SCAN against r²SCAN+rVV10": {"on_each_member's_sign": {"agree": 2, "disagree": 0}, "on_each_pair's_order": {"agree": 1, "disagree": 0}, "mean_difference": 1.6, "mean_absolute_difference_as_percent_of_the_mean_size": 3.5, "mean_absolute_difference_in_changes_between_members_as_percent_of_their_mean_size": 84.6}, "PBEsol against r²SCAN+rVV10": {"on_each_member's_sign": {"agree": 2, "disagree": 0}, "on_each_pair's_order": {"agree": 1, "disagree": 0}, "mean_difference": -2.6, "mean_absolute_difference_as_percent_of_the_mean_size": 5.7, "mean_absolute_difference_in_changes_between_members_as_percent_of_their_mean_size": 69.2}}}, {"quantity": "the barrier to uniform reversal across the cation planes, in meV per formula unit", "methods_and_checks": ["DFT, from structures that the learned potential PET-MAD proposed. Each semilocal functional has its own relaxations, and any other method is a single point on those of r²SCAN+rVV10. A film is a bulk cell, strained from its own composition's stress-free polar phase. A barrier is its top over the starting state, so it leaves out the larger climb from any lower structure on the way. Barriers have no measured values. The nearest checks against measurements follow, for r²SCAN+rVV10. The steepest slope of a uniform reversal's energy against its polarisation, on the route where it's least, against the coercive fields along c of (111) HfO2 films with Ce, Y or Zr: 7.7 times as large on 5 values (mark 50%). This missed our marks. Films switch by nuclei and moving walls."], "members": [{"member": "-2%", "r²SCAN+rVV10": 133.4, "r²SCAN": 144.1, "PBEsol": 133.0, "LDA": 131.7, "HSE06": 157.4}, {"member": "0%", "r²SCAN+rVV10": 150.4, "r²SCAN": 162.2, "PBEsol": 152.6, "LDA": 150.3, "HSE06": 180.1}, {"member": "2%", "r²SCAN+rVV10": 152.6, "r²SCAN": 170.3, "PBEsol": 154.2, "LDA": 143.3, "HSE06": 189.4}], "agreement": {"margin": 2.0, "all methods": {"on_each_member's_sign": {"agree": 3, "disagree": 0}, "on_each_pair's_order": {"agree": 2, "disagree": 1}}, "r²SCAN against r²SCAN+rVV10": {"on_each_member's_sign": {"agree": 3, "disagree": 0}, "on_each_pair's_order": {"agree": 3, "disagree": 0}, "mean_difference": 13.4, "mean_absolute_difference_as_percent_of_the_mean_size": 9.2, "mean_absolute_difference_in_changes_between_members_as_percent_of_their_mean_size": 36.5}, "PBEsol against r²SCAN+rVV10": {"on_each_member's_sign": {"agree": 3, "disagree": 0}, "on_each_pair's_order": {"agree": 2, "disagree": 0, "too_close_to_tell": 1}, "mean_difference": 1.13, "mean_absolute_difference_as_percent_of_the_mean_size": 1.0, "mean_absolute_difference_in_changes_between_members_as_percent_of_their_mean_size": 13.5}, "LDA against r²SCAN+rVV10": {"on_each_member's_sign": {"agree": 3, "disagree": 0}, "on_each_pair's_order": {"agree": 2, "disagree": 1}, "mean_difference": -3.7, "mean_absolute_difference_as_percent_of_the_mean_size": 2.5, "mean_absolute_difference_in_changes_between_members_as_percent_of_their_mean_size": 47.9}, "HSE06 against r²SCAN+rVV10": {"on_each_member's_sign": {"agree": 3, "disagree": 0}, "on_each_pair's_order": {"agree": 3, "disagree": 0}, "mean_difference": 30.2, "mean_absolute_difference_as_percent_of_the_mean_size": 20.7, "mean_absolute_difference_in_changes_between_members_as_percent_of_their_mean_size": 66.7}}}, {"quantity": "the barrier on the lowest free path found, in meV per formula unit", "methods_and_checks": ["DFT, from structures that the learned potential PET-MAD proposed. Each semilocal functional has its own relaxations, and any other method is a single point on those of r²SCAN+rVV10. A film is a bulk cell, strained from its own composition's stress-free polar phase. A barrier is its top over the starting state, so it leaves out the larger climb from any lower structure on the way. On a free path the rows of atoms needn't reverse in step, so its barrier depends on the cell's size. The main method is r²SCAN+rVV10. The other methods have only the saddle that is highest in the main one. Barriers have no measured values. The nearest checks against measurements follow, for r²SCAN+rVV10. The steepest slope of a uniform reversal's energy against its polarisation, on the route where it's least, against the coercive fields along c of (111) HfO2 films with Ce, Y or Zr: 7.7 times as large on 5 values (mark 50%). This missed our marks. Films switch by nuclei and moving walls."], "members": [{"member": "-2%", "note": "Its own record lists a doubt. In PET-MAD the free path passes through a structure 31 meV per formula unit below both polar states. The barrier that is given counts from the start, and the climb out of that structure is larger.", "r²SCAN+rVV10": 29.2, "r²SCAN": 28.5, "PBEsol": 27.3, "LDA": 30.9, "HSE06": 31.1}, {"member": "0%", "note": "Its own record lists a doubt. In PET-MAD the free path passes through a structure 34 meV per formula unit below both polar states. The barrier that is given counts from the start, and the climb out of that structure is larger.", "r²SCAN+rVV10": 33.8, "r²SCAN": 33.2, "PBEsol": 30.9, "LDA": 33.7, "HSE06": 34.9}, {"member": "2%", "note": "Its rows are in step at its top. Its own record lists a doubt. In PET-MAD the free path passes through a structure 57 meV per formula unit below both polar states. The barrier that is given counts from the start, and the climb out of that structure is larger. The structure found as the free path's top lies no higher than an end of its path in HSE06 (5.5 meV per formula unit), so it's no top there, and isn't given as a barrier. ", "r²SCAN": 7.2, "PBEsol": 10.3, "LDA": 17.1}]}, {"quantity": "the polarisation that reverses by the tetragonal structure, in μC/cm²", "methods_and_checks": ["DFT, from structures that the learned potential PET-MAD proposed. Each semilocal functional has its own relaxations, and any other method is a single point on those of r²SCAN+rVV10. A film is a bulk cell, strained from its own composition's stress-free polar phase. The nearest checks against measurements follow, for r²SCAN+rVV10. The polarisation by the tetragonal route, against spontaneous ones inferred from Y-doped HfO2 films: 12% off on 3 values (mark 20%). This met our marks. That polarisation, against √3 times the remanent one of (111) HfO2 films with Ce, Y or Zr: 2.1 times as large on 5 values (mark 20%); the changes are 46% off; 2 of 2 go the right way. This missed our marks. A remanent value counts only the part of a film that is polar and switches."], "members": [{"member": "-2%", "r²SCAN+rVV10": 54.4, "r²SCAN": 53.2, "PBEsol": 54.8, "LDA": 55.7}, {"member": "0%", "r²SCAN+rVV10": 48.9, "r²SCAN": 47.2, "PBEsol": 49.5, "LDA": 51.4}, {"member": "2%", "r²SCAN+rVV10": 42.1, "r²SCAN": 39.5, "PBEsol": 42.9, "LDA": 46.3}], "agreement": {"margin": 0.3, "all methods": {"on_each_member's_sign": {"agree": 3, "disagree": 0}, "on_each_pair's_order": {"agree": 3, "disagree": 0}}, "r²SCAN against r²SCAN+rVV10": {"on_each_member's_sign": {"agree": 3, "disagree": 0}, "on_each_pair's_order": {"agree": 3, "disagree": 0}, "mean_difference": -1.83, "mean_absolute_difference_as_percent_of_the_mean_size": 3.8, "mean_absolute_difference_in_changes_between_members_as_percent_of_their_mean_size": 11.4}, "PBEsol against r²SCAN+rVV10": {"on_each_member's_sign": {"agree": 3, "disagree": 0}, "on_each_pair's_order": {"agree": 3, "disagree": 0}, "mean_difference": 0.6, "mean_absolute_difference_as_percent_of_the_mean_size": 1.2, "mean_absolute_difference_in_changes_between_members_as_percent_of_their_mean_size": 3.3}, "LDA against r²SCAN+rVV10": {"on_each_member's_sign": {"agree": 3, "disagree": 0}, "on_each_pair's_order": {"agree": 3, "disagree": 0}, "mean_difference": 2.67, "mean_absolute_difference_as_percent_of_the_mean_size": 5.5, "mean_absolute_difference_in_changes_between_members_as_percent_of_their_mean_size": 23.6}}}, {"quantity": "the polarisation that reverses across the cation planes, in μC/cm²", "methods_and_checks": ["DFT, from structures that the learned potential PET-MAD proposed. Each semilocal functional has its own relaxations, and any other method is a single point on those of r²SCAN+rVV10. A film is a bulk cell, strained from its own composition's stress-free polar phase. The nearest checks against measurements follow, for r²SCAN+rVV10. The polarisation by the tetragonal route, against spontaneous ones inferred from Y-doped HfO2 films: 12% off on 3 values (mark 20%). This met our marks. That polarisation, against √3 times the remanent one of (111) HfO2 films with Ce, Y or Zr: 2.1 times as large on 5 values (mark 20%); the changes are 46% off; 2 of 2 go the right way. This missed our marks. A remanent value counts only the part of a film that is polar and switches."], "members": [{"member": "-2%", "r²SCAN+rVV10": 65.7, "r²SCAN": 66.5, "PBEsol": 65.9, "LDA": 66.9}, {"member": "0%", "r²SCAN+rVV10": 66.6, "r²SCAN": 67.7, "PBEsol": 66.4, "LDA": 66.4}, {"member": "2%", "r²SCAN+rVV10": 68.9, "r²SCAN": 71.0, "PBEsol": 68.6, "LDA": 67.0}], "agreement": {"margin": 0.3, "all methods": {"on_each_member's_sign": {"agree": 3, "disagree": 0}, "on_each_pair's_order": {"agree": 1, "disagree": 1, "too_close_to_tell": 1}}, "r²SCAN against r²SCAN+rVV10": {"on_each_member's_sign": {"agree": 3, "disagree": 0}, "on_each_pair's_order": {"agree": 3, "disagree": 0}, "mean_difference": 1.33, "mean_absolute_difference_as_percent_of_the_mean_size": 2.0, "mean_absolute_difference_in_changes_between_members_as_percent_of_their_mean_size": 40.6}, "PBEsol against r²SCAN+rVV10": {"on_each_member's_sign": {"agree": 3, "disagree": 0}, "on_each_pair's_order": {"agree": 3, "disagree": 0}, "mean_difference": -0.1, "mean_absolute_difference_as_percent_of_the_mean_size": 0.3, "mean_absolute_difference_in_changes_between_members_as_percent_of_their_mean_size": 15.6}, "LDA against r²SCAN+rVV10": {"on_each_member's_sign": {"agree": 3, "disagree": 0}, "on_each_pair's_order": {"agree": 1, "disagree": 1, "too_close_to_tell": 1}, "mean_difference": -0.3, "mean_absolute_difference_as_percent_of_the_mean_size": 1.6, "mean_absolute_difference_in_changes_between_members_as_percent_of_their_mean_size": 96.9}}}]}